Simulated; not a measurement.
{"formula": "CdZnO2", "space_group": "Cmc2_1", "property": "dielectric response", "method": {"name": "r²SCAN perturbation theory, at 0 K", "program": "dft", "known_error": "In our tests against measurements, in r²SCAN, electronic permittivities of main-group and closed-shell compounds were typically 4% too high (65 crystals), and static ones under 20 were 4% off (85, mostly measured at room temperature)."}, "notes": ["In our tests on crystals that have gaps under 1.5 eV and no Pb or Bi, the electronic permittivity was up to 40% off.", "The indices and the reflectance, at normal incidence, hold well below the gap and above the vibrations, and the polarisability is by Clausius and Mossotti's relation. A single permittivity is a mean over directions, and the single index and the reflectance follow from the mean electronic permittivity. The principal indices are listed lowest first, and the birefringence is their spread.", "Tensors have x along a and y in the plane of a and b, and a Born tensor is that of the atom at its site's listed position, with a row for each direction of the field. An element's sites are numbered in the structure's order.", "The listed frequencies are harmonic, at Γ and transverse, with each degenerate set given once. Stability away from Γ wasn't calculated.", "The static permittivity is for a cell that keeps its shape, so it leaves out any part from a piezoelectric strain.", "The remaining notes are on the crystal's structure and ground state.", "The gap of an oxide of Zn, Cd, In or tetravalent Sn in r²SCAN is often half the real one."], "caution": "Some of these results are doubtful; see the notes after them.", "structure": {"cell": {"a": 3.14, "b": 12.606, "c": 5.212}, "sites": [["Cd", "4a", 0, 0.0574, 0], ["Zn", "4a", 0, 0.3102, 0.0105], ["O", "4a", 0, 0.1972, 0.7433], ["O", "4a", 0, 0.4431, 0.8145]], "relaxed_in": "r²SCAN", "starting_structure": "a calculated one from the Alexandria database"}, "values": {"static_permittivity": 12.7, "electronic_permittivity": 5.99, "ionic_permittivity": 6.69, "refractive_index": 2.45, "principal_refractive_indices": [2.398, 2.453, 2.491], "birefringence": 0.093, "reflectance_below_the_gap": 0.176, "electronic_polarisability_Å3_per_formula_unit": 7.69, "static_permittivity_tensor": [[13.3, 0, 0], [0, 13.1, 0], [0, 0, 11.7]], "electronic_permittivity_tensor": [[6.02, 0, 0], [0, 6.21, 0], [0, 0, 5.75]], "born_charges_e": [{"site": "Cd", "mean": 2.34, "tensor": [[2.47, 0, 0], [0, 2.17, -0.13], [0, 0.06, 2.37]]}, {"site": "Zn", "mean": 2.21, "tensor": [[2.12, 0, 0], [0, 2.29, 0.17], [0, -0.05, 2.22]]}, {"site": "O1", "mean": -2.29, "tensor": [[-2.18, 0, 0], [0, -2.34, -0.1], [0, -0.06, -2.33]]}, {"site": "O2", "mean": -2.26, "tensor": [[-2.41, 0, 0], [0, -2.11, 0.05], [0, 0, -2.26]]}], "infrared_active_frequencies_cm-1": [69, 87, 129, 148, 188, 195, 252, 319, 321, 326, 373, 390, 453, 457, 477, 497, 543], "permittivity_that_each_adds": [0.09, 0.06, 0.03, 0.0, 0.15, 0.0, 0.03, 2.04, 0.99, 2.04, 0.3, 0.74, 0.02, 0.13, 0.04, 0.03, 0.0], "other_optical_frequencies_cm-1": [88, 103, 228, 407], "highest_polar_longitudinal_frequency_cm-1": 544}, "ground_state": {"method": "r²SCAN", "program": "dft", "energy_above_hull_meV_per_atom": 70, "magnetic_order": "none"}, "notes_on_the_results": {"notes": ["The k-mesh may be coarse for the vibrations. It wasn't refined further, since a small error in their forces would change the static permittivity by under 4%.", "The least direct gap is only 0.46 eV in r²SCAN, whose gaps are usually too narrow, so the electronic permittivity and the figures that grow with it may be too large. In our tests r²SCAN's ε∞ was 7% above measurement in GaAs, but 29% in Cu₂O, whose band edge has d states.", "Of the 6.69 that the ions add to the mean permittivity, 2.04 comes from the vibration at 326 cm⁻¹ (kinetic energy 80% O and 15% Zn), 2.04 from that at 319 cm⁻¹ (88% O) and 0.99 from that at 321 cm⁻¹ (92% O). The lowest vibration that adds 0.1 or more is at 188 cm⁻¹ (54% Cd and 39% Zn), and adds 0.15. The polar vibrations' mean frequency, weighted by what each adds and taken over inverse squares, is 303 cm⁻¹. That leaves out those under 87 cm⁻¹, which together add only 0.09.", "The lowest optical vibration's kinetic energy is 51% Zn, 37% Cd and 12% O, and the highest one's 99% O.", "The remaining notes are on the crystal's structure and ground state.", "Another structure of this formula, one from Alexandria in space group Pna2_1, lies 29 meV per atom below the crystal."]}, "run_times": {"this_property": ["r²SCAN DFPT Γ-point phonons, permittivity and Born charges with their ground state (8 atoms, 360 k-points, further k-points of its own for the field's response): 2.6 min on 16 vCPUs (Intel Xeon)."]}}